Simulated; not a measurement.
{"molecule": "GeMe3", "what": "The cross section and rate for the ionisation of trimethylgermanium by electrons, with its polarisability, in the gas", "formula": "C3H9Ge", "ligands": {"Me": "methyl"}, "about": "Each species is calculated as one molecule in vacuum, in its lowest form found. Molecules are chosen to fill series, and some have never been made.", "series": ["The ions of MMe3, in the gas", "The ions of GeMe2X, in the gas", "The ions of GeX3, in the gas", "The ions of GeH₃₋ₙMeₙ, in the gas", "The ions of GeMeₙ, in the gas", "The ions of GeMe₃₋ₙEtₙ, in the gas", "The ions of GeMe₃₋ₙ(vinyl)ₙ, in the gas", "The ions of GeMe₃₋ₙ(SiH3)ₙ, in the gas", "The ions of GeMe₃₋ₙFₙ, in the gas", "The ions of GeMe₃₋ₙClₙ, in the gas", "The ions of GeMe₃₋ₙBrₙ, in the gas", "The ions of GeMe₃₋ₙIₙ, in the gas", "The ions of GeMe₃₋ₙ(NH2)ₙ, in the gas", "The ions of GeMe₃₋ₙ(NMe2)ₙ, in the gas", "The ions of GeMe₃₋ₙ(OH)ₙ, in the gas", "The ions of GeMe₃₋ₙ(OMe)ₙ, in the gas"], "method": {"structure": "The lowest form found of the neutral, a doublet, from starts that the learned potential OrbMol-v2 proposed. It was relaxed in ωB97X-D3(BJ), in PySCF.", "cross_section": "The binary-encounter-Bethe (BEB) model of Kim and Rudd (Phys. Rev. A 50, 3954), a formula with no fitted constant, on the binding and kinetic energies of Hartree–Fock orbitals from PySCF 2.15.1. Those are in def2-TZVP. The level with the largest share (96%) of the orbital that ωB97X-D3(BJ)'s ion lacks is moved to ωB97M-V's vertical ionisation energy, as is any that lies above that, and the others keep Hartree–Fock's energies, which are often too deep. The rates depend strongly on those levels, so they're rougher than the peak. It's the total over all the ions that a collision gives, but leaves out excitation followed by autoionisation. Orbitals of like energies are listed together. Atoms beyond Ne have that basis uncontracted, and SBKJC core potentials, after Huo and Kim (Chem. Phys. Lett. 319, 576). Ionisation from those cores is left out.", "on_G₀W₀'s_levels": "The same sum, on ωB97X-D3(BJ)'s orbitals in that basis, with their binding energies from PySCF's G₀W₀ (density-fitted, by analytic continuation), and with no level moved. Each estimates a band of the photoelectron spectrum, without spin–orbit coupling, though beyond about 20 eV a real band often breaks up into satellites. Levels that DFT puts deeper than 40 eV only keep DFT's energies, and are marked so. A level's make-up is Löwdin's, in the free atoms' orbitals. Each spin has levels of its own, which only roughly stand for the ion's multiplets.", "dipole_and_polarisability": "ωB97M-V without its VV10 term, in PySCF, with all electrons in x2c-TZVPPall and diffuse functions. The polarisability is the electronic part alone, from the dipole in small static fields."}, "checks_against_measurements": ["On 13 measured peak cross sections of main-group molecules (etchants, CO2 and halides of Si, Ga, Ge and Sn), BEB on Hartree–Fock's levels is off by a mean of 1.54 Å² (20.6%), and it misses the limits that were set beforehand (20% in values, 50% in their differences, and 85% of those with the right sign). Its mean signed error is -9.8%, and its largest is 3.71 Å². Its differences between related molecules are 38% off, and 10 of the 11 that are clearly not zero have the right sign. On those 13, BEB on G₀W₀'s levels is off by 22.7%, and misses the limits too. On 7 more (alcohols, oxides of nitrogen and C2H2), which are too few to judge, the two are off by 12.5% and 20.6%, or 16.1% and 19.5% with a rough value for SiMe4.", "The rates, and the cross sections away from the peak, aren't checked.", "On 240 measured photoelectron bands up to 20 eV, of 50 small closed-shell molecules with no metal (matched in order), G₀W₀ is off by a mean of 0.24 eV (1.6%) and at most 1.0 eV, which passes the limit of 3% that was set beforehand. On 58 measured first bands of closed shells, many with heavy atoms, G₀W₀ is off by a mean of 0.15 eV (1.3%) and at most 0.5 eV, which passes the limit of 3% that was set beforehand. Radicals' aren't checked.", "On 16 measured polarisabilities (of hydrides, halides, three metallocenes and OsO4), ωB97M-V is off by a mean of 0.31 Å³ (3.6%), which passes the limit of 6% that was set beforehand, as do its trends. It had no case like this one, so this counts as unchecked."], "vertical_ionisation_energy_eV": {"ωB97M-V": 7.24, "PBE0-D3(BJ)": 7.27, "r²SCAN-D4": 7.34, "B2GP-PLYP-D3(BJ)": 7.25, "CCSD(T)": 7.32}, "Hartree–Fock_orbitals_[binding_eV,kinetic_eV,electrons]": [[8.0, 17.6, 1, "moved to the ionisation energy"], [11.0, 26.6, 2], [11.3, 26.9, 2], [14.6, 26.0, 6], [15.1, 24.2, 5], [15.4, 23.1, 1], [16.5, 19.1, 1], [17.6, 17.9, 1], [24.9, 32.9, 4], [26.0, 28.4, 2], [305.0, 435.9, 6]], "BEB_cross_section_Å²": {"8 eV": 0.155, "10 eV": 0.56, "12 eV": 1.09, "15 eV": 2.2, "20 eV": 5.22, "30 eV": 9.28, "50 eV": 12.3, "70 eV": 12.7, "100 eV": 12.1, "200 eV": 9.28, "500 eV": 5.29, "1000 eV": 3.17}, "its_peak": {"eV": 67, "Å²": 12.7}, "BEB_rate_coefficient_for_Maxwellian_electrons_m³_per_s": {"kT = 2 eV": {"value": 6.9e-16, "with_the_methods'_highest_and_lowest_ionisation_energies": [6.5e-16, 6.9e-16]}, "kT = 3 eV": {"value": 3.9e-15, "with_the_methods'_highest_and_lowest_ionisation_energies": [3.8e-15, 3.9e-15]}, "kT = 5 eV": {"value": 2.1e-14, "with_the_methods'_highest_and_lowest_ionisation_energies": [2e-14, 2.1e-14]}, "kT = 10 eV": {"value": 9.6e-14, "with_the_methods'_highest_and_lowest_ionisation_energies": [9.5e-14, 9.6e-14]}}, "on_G₀W₀'s_levels": {"G₀W₀_levels_[binding_eV,kinetic_eV,electrons,make-up]": [[7.5, 18.4, 1, "65% Ge 4p"], [10.5, 27.5, 2, "68% C 2p"], [10.7, 27.8, 2, "68% C 2p"], [13.8, 26.6, 6, "59% C 2p, 38% H 1s"], [14.3, 24.2, 6, "58% C 2p, 35% H 1s"], [15.4, 19.3, 1, "53% C 2p, 31% Ge 4s"], [16.1, 18.8, 1, "48% C 2p, 36% Ge 4s"], [22.0, 33.9, 4, "52% C 2s, 38% H 1s"], [22.8, 28.3, 2, "48% C 2s, 34% H 1s"], [279.1, 435.5, 6, "99% C 1s", "DFT's"]], "BEB_cross_section_Å²": {"8 eV": 0.0851, "10 eV": 0.452, "12 eV": 1.12, "15 eV": 2.56, "20 eV": 5.95, "30 eV": 10.4, "50 eV": 13.6, "70 eV": 13.9, "100 eV": 13.2, "200 eV": 10.0, "500 eV": 5.68, "1000 eV": 3.39}, "its_peak": {"eV": 65, "Å²": 13.9}, "BEB_rate_coefficient_for_Maxwellian_electrons_m³_per_s": {"kT = 2 eV": 6.5e-16, "kT = 3 eV": 4.1e-15, "kT = 5 eV": 2.3e-14, "kT = 10 eV": 1.1e-13}, "agreement": "Its first level, at 7.52 eV, is 4% above ωB97M-V's vertical ionisation energy. Its peak is 9% above that on Hartree–Fock's levels, and its rate at kT = 3 eV is 5% above theirs."}, "in_ωB97M-V": {"dipole_moment_D": 0.5, "mean_polarisability_Å³": 11.3}, "atoms_in_ωB97X-D3(BJ)_Å": "Ge 0.000 0.000 0.000; C 1.309 0.414 -1.403; H 0.824 0.487 -2.388; H 1.789 1.383 -1.180; H 2.092 -0.356 -1.454; C -1.357 1.418 0.061; H -0.867 2.382 0.279; H -2.100 1.221 0.848; H -1.880 1.506 -0.902; C 0.917 -0.095 1.734; H 1.399 0.875 1.944; H 1.694 -0.873 1.728; H 0.208 -0.313 2.545", "run_times": ["ωB97X-D3(BJ) relaxations of a neutral species, with its vibrations, and its single points in four functionals and with spin–orbit coupling, and its ions at that structure, its Hartree–Fock orbitals and its dipole in small fields, in PySCF (13 atoms): 501 s on 4 vCPUs (AMD EPYC).", "ωB97X-D3(BJ) single points of a neutral and its cation, with the neutral's Hartree–Fock orbitals and G0W0 levels, in PySCF (13 atoms): 80 s on 4 vCPUs (Intel Xeon)."]}